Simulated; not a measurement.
{"formula": "Cs5GaBr6", "space_group": "C2/m", "property": "band gap", "method": {"name": "HSE06, without phonons or spin–orbit coupling, but for the values that name the coupling", "program": "dft"}, "notes": ["Coordinates of k are in the reciprocal axes of the conventional cell."], "values": {"band_gap_eV": 4.91, "gap_type": "direct", "valence_top_at": "zone-boundary point k = (0, 0, 0.5)", "conduction_bottom_at": "zone-boundary point k = (0, 0, 0.5)", "least_direct_gap_eV": 4.91, "band_gap_with_spin_orbit_eV": 4.88}, "structure": {"cell": {"a": 8.655, "b": 14.95, "c": 8.624, "beta": 109.61}, "sites": [["Cs", "2a", 0, 0, 0], ["Cs", "4g", 0, 0.3266, 0], ["Cs", "4h", 0, 0.1645, 0.5], ["Ga", "2d", 0, 0.5, 0.5], ["Br", "4i", 0.2739, 0, 0.7405], ["Br", "8j", 0.2304, 0.3461, 0.7324]], "relaxed_in": "r²SCAN+rVV10", "starting_structure": "a calculated one from the Alexandria database"}, "ground_state": {"method": "r²SCAN+rVV10", "program": "dft", "energy_above_hull_meV_per_atom": 103, "band_gap_eV": 4.33, "magnetic_order": "none"}, "notes_on_the_results": {"notes": ["The gap with spin–orbit coupling is HSE06's, less the 0.03 eV that the coupling takes from the gap in r²SCAN on this structure."], "on_the_method": {"known_error": "In our tests on ten ionic halides to which it gave 4 to 6 eV, HSE06 was 1.1 to 2.6 eV narrower than the measured band gap."}}, "run_times": {"this_property": ["HSE06 single point with band energies (12 atoms, 18 k-points, bands at 7 k-points): 31 s on 16 vCPUs (Intel Xeon).", "r²SCAN single point (12 atoms, 3×3×3 k-mesh): 22 s on 4 vCPUs (Intel Xeon).", "r²SCAN single point (12 atoms, 100 k-points): 15 s on 16 vCPUs (Intel Xeon).", "r²SCAN single point with band energies, 2 runs (12 atoms, 3×3×3 k-mesh): 13 s (bands at 51 k-points) and 27 s (bands at 75 k-points) on 16 vCPUs (Intel Xeon).", "r²SCAN single point with band energies (12 atoms, 3×3×3 k-mesh, bands at 17 k-points): 31 s on 4 vCPUs (Intel Xeon).", "r²SCAN+SOC single point with band energies (12 atoms, 3×3×3 k-mesh, with a search for the band edges over many further k-points): 22 s on 16 vCPUs (Intel Xeon).", "Together these used 32 vCPU-minutes.", "Of these, the runs added for a study of the band edges with spin–orbit coupling (methods run: r²SCAN, r²SCAN+SOC) used 24 vCPU-minutes.", "A calculation may also rest on runs that weren't added for it."]}}